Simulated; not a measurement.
{"material": "Ge/Si₀.₄₀₆₂₅Ge₀.₅₉₃₇₅ on Si₀.₃₄₃₇₅Ge₀.₆₅₆₂₅(001)", "family": "junctions of silicon, germanium and tin", "design": {"substrate": "Si0.34375Ge0.65625", "face": "001", "first": "Ge", "second": "Si0.40625Ge0.59375"}, "junction": "Ge/Si₀.₄₀₆₂₅Ge₀.₅₉₃₇₅ on Si₀.₃₄₃₇₅Ge₀.₆₅₆₂₅(001)", "substrate": "Si0.34375Ge0.65625", "face": "001", "method": "VASP. Each layer is strained to the substrate's lattice and relaxed in r²SCAN+rVV10. Its band edges are HSE06's, plus the shift that spin–orbit coupling gives the valence edge in r²SCAN. A superlattice of the two, relaxed in r²SCAN, lines them up. An alloy's conduction edge is the centre of its lowest unfolded valley. Its valence edge comes from the centre of its cell's three top levels, split again by the standard three-band formula, with its parents' calculated splitting under this strain and the cell's own strength of spin–orbit coupling.", "check_against_measurements": {"summary": "Against 19 measured junctions on (001), the barrier for holes missed by 0.10 eV on average, which passed narrowly. Most were measured by only one laboratory each, 17 have pure silicon as one side, and only three differ in tin, by up to 10%. The four barriers for electrons all join silicon to alloys with at most 35% germanium, so those in germanium-rich or tin alloys are unchecked, as are junctions of germanium with its tin alloys, the (110) face and the gaps.", "properties": {"barrier for holes": {"bar": "met", "least_change_taken_as_resolved": "0.2 eV"}, "barrier for electrons": {"bar": "missed, with only four measured junctions against the six needed, though those were 0.05 eV off on average", "least_change_taken_as_resolved": "0.2 eV"}}}, "limits": "The atoms are at rest and the interfaces abrupt. Each layer is taken as coherent and uniform, whether or not it could be grown so. This method's gaps are mostly too small, by up to about 0.3 eV in cubic III–V compounds, 0.5 in cubic II–VI ones and 0.9 in ZnO, so it can close a narrow gap that is really open. Against the centre of the top levels in cells of 256 atoms, in r²SCAN without spin–orbit coupling, an alloy's valence edge was mostly within 0.04 eV, but up to 0.12 too low in alloys of very unlike anions, whose highest, partly localised level lay up to 0.18 above it. The small cell also mixes the valleys, so the conduction edge can lie 0.3 eV above the cell's lowest level, and is then uncertain by about 0.1.", "definition": "A barrier is the step in energy that a carrier meets in passing from the first layer into the second, as the mean of the superlattice's two interfaces. For electrons it is the second layer's conduction edge less the first's, and for holes the first layer's valence edge less the second's.", "barriers_eV": {"HSE06": {"electrons": -0.18, "holes": 0.356}, "HSE06 with spin–orbit coupling": {"electrons": -0.18, "holes": 0.397}}, "alignment_as_calculated": "of type II, with electrons in the second layer and holes in the first, whose edges lie 0.52 eV apart, though its smaller barrier is near enough to zero for the method's error to change the type", "first_layer": {"material": "Ge", "cell": "four atoms", "unstrained_a_by_Vegards_law_A": 5.65, "mean_strain_in_plane_percent": -1.33, "strain_along_growth_axis_percent": 1.02, "mean_tensile_stress_in_plane_GPa": -2.0, "mean_bond_lengths_A": {"Ge–Ge": 2.433}, "band_gap_eV": {"HSE06": 0.794, "HSE06 with spin–orbit coupling": 0.697}, "HSE06_valleys_above_conduction_edge_eV": {"L": [-0.0, -0.0, -0.0, -0.0], "Δ": [0.09, 0.09, 0.32], "Γ": [0.21], "X": [0.3, 0.3, 0.5]}, "r2SCAN_splitting_of_top_two_valence_bands_eV": 0.099, "structure_before_relaxing": {"cell_A": [[3.942, 0.0, 0.0], [0.0, 3.942, 0.0], [0.0, 0.0, 5.721]], "symbols": ["Ge", "Ge", "Ge", "Ge"], "positions_A": [[0.0, 0.0, 0.715], [1.971, 0.0, 2.146], [1.971, 1.971, 3.576], [0.0, 1.971, 5.006]]}, "structure_after_relaxing": {"cell_A": [[3.942, 0.0, 0.0], [0.0, 3.942, 0.0], [0.0, 0.0, 5.708]], "symbols": ["Ge", "Ge", "Ge", "Ge"], "positions_A": [[0.0, -0.0, 0.713], [1.971, 0.0, 2.14], [1.971, 1.971, 3.567], [-0.0, 1.971, 4.994]]}}, "second_layer": {"material": "Si0.40625Ge0.59375", "cell": "one special quasirandom structure of 32 atoms", "unstrained_a_by_Vegards_law_A": 5.561, "mean_strain_in_plane_percent": 0.25, "strain_along_growth_axis_percent": -0.41, "mean_tensile_stress_in_plane_GPa": 0.6, "mean_bond_lengths_A": {"Ge–Ge": 2.442, "Si–Ge": 2.399, "Si–Si": 2.368}, "band_gap_eV": {"HSE06": 0.97, "HSE06 with spin–orbit coupling": 0.914}, "HSE06_valleys_above_conduction_edge_eV": {"Δ": [0.09, 0.09, 0.0], "X": [0.22, 0.2, 0.11], "L": [0.33, 0.34, 0.35, 0.34], "Γ": [1.18]}, "splitting_of_top_two_valence_bands_from_its_parents_under_this_strain_eV": 0.023, "small_cells_own_highest_level_above_the_valence_edge_eV": -0.001, "structure_before_relaxing": {"cell_A": [[7.884, 0.0, 0.0], [0.0, 7.884, 0.0], [0.0, 0.0, 11.096]], "symbols": ["Si", "Si", "Ge", "Ge", "Ge", "Si", "Si", "Ge", "Ge", "Ge", "Ge", "Ge", "Ge", "Si", "Ge", "Ge", "Si", "Ge", "Si", "Ge", "Ge", "Si", "Ge", "Si", "Si", "Ge", "Ge", "Si", "Ge", "Ge", "Si", "Si"], "positions_A": [[0.0, 0.0, 0.693], [1.971, 0.0, 2.08], [1.971, 1.971, 3.467], [0.0, 1.971, 4.854], [0.0, 0.0, 6.241], [1.971, 0.0, 7.628], [1.971, 1.971, 9.015], [0.0, 1.971, 10.402], [0.0, 3.942, 0.693], [1.971, 3.942, 2.08], [1.971, 5.913, 3.467], [0.0, 5.913, 4.854], [0.0, 3.942, 6.241], [1.971, 3.942, 7.628], [1.971, 5.913, 9.015], [0.0, 5.913, 10.402], [3.942, 0.0, 0.693], [5.913, 0.0, 2.08], [5.913, 1.971, 3.467], [3.942, 1.971, 4.854], [3.942, 0.0, 6.241], [5.913, 0.0, 7.628], [5.913, 1.971, 9.015], [3.942, 1.971, 10.402], [3.942, 3.942, 0.693], [5.913, 3.942, 2.08], [5.913, 5.913, 3.467], [3.942, 5.913, 4.854], [3.942, 3.942, 6.241], [5.913, 3.942, 7.628], [5.913, 5.913, 9.015], [3.942, 5.913, 10.402]]}, "structure_after_relaxing": {"cell_A": [[7.884, 0.0, 0.0], [0.0, 7.884, 0.0], [0.0, 0.0, 11.076]], "symbols": ["Si", "Si", "Ge", "Ge", "Ge", "Si", "Si", "Ge", "Ge", "Ge", "Ge", "Ge", "Ge", "Si", "Ge", "Ge", "Si", "Ge", "Si", "Ge", "Ge", "Si", "Ge", "Si", "Si", "Ge", "Ge", "Si", "Ge", "Ge", "Si", "Si"], "positions_A": [[0.025, -0.0, 0.706], [1.982, -0.007, 2.022], [1.979, 1.937, 3.421], [-0.023, 1.962, 4.83], [-0.004, 0.004, 6.294], [1.987, 0.024, 7.641], [2.007, 1.967, 8.989], [0.035, 1.937, 10.371], [-0.005, 3.943, 0.68], [2.008, 3.951, 2.044], [2.006, 5.949, 3.444], [0.014, 5.922, 4.855], [0.027, 3.937, 6.264], [1.984, 3.917, 7.645], [2.001, 5.917, 8.994], [-0.023, 5.948, 10.378], [3.917, 0.004, 0.66], [5.903, 0.026, 2.044], [5.905, 1.965, 3.449], [3.965, 1.957, 4.835], [3.945, -0.024, 6.258], [5.896, -0.028, 7.648], [5.879, 1.938, 9.017], [3.911, 1.964, 10.393], [3.945, 3.939, 0.635], [5.874, 3.915, 2.067], [5.882, 5.918, 3.473], [3.931, 5.925, 4.856], [3.915, 3.964, 6.228], [5.901, 3.972, 7.653], [5.882, 5.947, 9.023], [3.961, 5.921, 10.398]]}}, "superlattice_before_relaxing": {"cell_A": [[7.884, 0.0, 0.0], [0.0, 7.884, 0.0], [0.0, 0.0, 33.737]], "symbols": ["Ge", "Ge", "Ge", "Ge", "Ge", "Ge", "Ge", "Ge", "Ge", "Ge", "Ge", "Ge", "Ge", "Ge", "Ge", "Ge", "Ge", "Ge", "Ge", "Ge", "Ge", "Ge", "Ge", "Ge", "Ge", "Ge", "Ge", "Ge", "Ge", "Ge", "Ge", "Ge", "Ge", "Ge", "Ge", "Ge", "Ge", "Ge", "Ge", "Ge", "Ge", "Ge", "Ge", "Ge", "Ge", "Ge", "Ge", "Ge", "Si", "Si", "Ge", "Ge", "Ge", "Si", "Si", "Ge", "Ge", "Ge", "Ge", "Ge", "Ge", "Si", "Ge", "Ge", "Si", "Ge", "Si", "Ge", "Ge", "Si", "Ge", "Si", "Si", "Ge", "Ge", "Si", "Ge", "Ge", "Si", "Si", "Si", "Si", "Ge", "Ge", "Ge", "Ge", "Ge", "Ge", "Si", "Ge", "Si", "Ge", "Si", "Ge", "Ge", "Si"], "positions_A": [[0.0, 0.0, 0.713], [1.971, 0.0, 2.14], [1.971, 1.971, 3.567], [0.0, 1.971, 4.994], [0.0, 0.0, 6.421], [1.971, 0.0, 7.848], [1.971, 1.971, 9.275], [0.0, 1.971, 10.702], [0.0, 0.0, 12.129], [1.971, 0.0, 13.556], [1.971, 1.971, 14.983], [0.0, 1.971, 16.41], [0.0, 3.942, 0.713], [1.971, 3.942, 2.14], [1.971, 5.913, 3.567], [0.0, 5.913, 4.994], [0.0, 3.942, 6.421], [1.971, 3.942, 7.848], [1.971, 5.913, 9.275], [0.0, 5.913, 10.702], [0.0, 3.942, 12.129], [1.971, 3.942, 13.556], [1.971, 5.913, 14.983], [0.0, 5.913, 16.41], [3.942, 0.0, 0.713], [5.913, 0.0, 2.14], [5.913, 1.971, 3.567], [3.942, 1.971, 4.994], [3.942, 0.0, 6.421], [5.913, 0.0, 7.848], [5.913, 1.971, 9.275], [3.942, 1.971, 10.702], [3.942, 0.0, 12.129], [5.913, 0.0, 13.556], [5.913, 1.971, 14.983], [3.942, 1.971, 16.41], [3.942, 3.942, 0.713], [5.913, 3.942, 2.14], [5.913, 5.913, 3.567], [3.942, 5.913, 4.994], [3.942, 3.942, 6.421], [5.913, 3.942, 7.848], [5.913, 5.913, 9.275], [3.942, 5.913, 10.702], [3.942, 3.942, 12.129], [5.913, 3.942, 13.556], [5.913, 5.913, 14.983], [3.942, 5.913, 16.41], [0.025, 7.884, 17.829], [1.982, 7.877, 19.145], [1.979, 1.937, 20.544], [7.861, 1.962, 21.953], [7.88, 0.004, 23.417], [1.987, 0.024, 24.764], [2.007, 1.967, 26.112], [0.035, 1.937, 27.494], [7.879, 3.943, 17.803], [2.008, 3.951, 19.167], [2.006, 5.949, 20.567], [0.014, 5.922, 21.978], [0.027, 3.937, 23.386], [1.984, 3.917, 24.768], [2.001, 5.917, 26.117], [7.861, 5.948, 27.501], [3.917, 0.004, 17.783], [5.903, 0.026, 19.167], [5.905, 1.965, 20.572], [3.965, 1.957, 21.958], [3.945, 7.86, 23.381], [5.896, 7.856, 24.771], [5.879, 1.938, 26.14], [3.911, 1.964, 27.516], [3.945, 3.939, 17.758], [5.874, 3.915, 19.19], [5.882, 5.918, 20.596], [3.931, 5.925, 21.979], [3.915, 3.964, 23.351], [5.901, 3.972, 24.776], [5.882, 5.947, 26.146], [3.961, 5.921, 27.521], [0.025, 7.884, 28.905], [1.982, 7.877, 30.221], [1.979, 1.937, 31.62], [7.861, 1.962, 33.029], [7.879, 3.943, 28.879], [2.008, 3.951, 30.242], [2.006, 5.949, 31.643], [0.014, 5.922, 33.054], [3.917, 0.004, 28.859], [5.903, 0.026, 30.243], [5.905, 1.965, 31.648], [3.965, 1.957, 33.034], [3.945, 3.939, 28.834], [5.874, 3.915, 30.266], [5.882, 5.918, 31.672], [3.931, 5.925, 33.055]]}, "superlattice_after_relaxing": {"cell_A": [[7.884, 0.0, 0.0], [0.0, 7.884, 0.0], [0.0, 0.0, 33.737]], "symbols": ["Ge", "Ge", "Ge", "Ge", "Ge", "Ge", "Ge", "Ge", "Ge", "Ge", "Ge", "Ge", "Ge", "Ge", "Ge", "Ge", "Ge", "Ge", "Ge", "Ge", "Ge", "Ge", "Ge", "Ge", "Ge", "Ge", "Ge", "Ge", "Ge", "Ge", "Ge", "Ge", "Ge", "Ge", "Ge", "Ge", "Ge", "Ge", "Ge", "Ge", "Ge", "Ge", "Ge", "Ge", "Ge", "Ge", "Ge", "Ge", "Si", "Si", "Ge", "Ge", "Ge", "Si", "Si", "Ge", "Ge", "Ge", "Ge", "Ge", "Ge", "Si", "Ge", "Ge", "Si", "Ge", "Si", "Ge", "Ge", "Si", "Ge", "Si", "Si", "Ge", "Ge", "Si", "Ge", "Ge", "Si", "Si", "Si", "Si", "Ge", "Ge", "Ge", "Ge", "Ge", "Ge", "Si", "Ge", "Si", "Ge", "Si", "Ge", "Ge", "Si"], "positions_A": [[-0.004, 0.005, 0.722], [1.973, 0.002, 2.142], [1.974, 1.972, 3.568], [-0.0, 1.972, 4.992], [0.0, 0.001, 6.42], [1.971, 0.0, 7.849], [1.971, 1.972, 9.277], [0.0, 1.972, 10.705], [0.001, -0.001, 12.13], [1.974, -0.001, 13.554], [1.973, 1.967, 14.98], [0.004, 1.941, 16.409], [0.002, 3.938, 0.712], [1.975, 3.94, 2.136], [1.97, 5.912, 3.565], [0.001, 5.912, 4.995], [0.001, 3.941, 6.422], [1.971, 3.942, 7.849], [1.971, 5.912, 9.276], [-0.0, 5.912, 10.704], [-0.001, 3.943, 12.135], [1.971, 3.943, 13.561], [1.975, 5.917, 14.987], [-0.002, 5.943, 16.407], [3.946, -0.021, 0.717], [5.911, -0.004, 2.149], [5.911, 1.974, 3.565], [3.943, 1.972, 4.996], [3.942, -0.0, 6.422], [5.914, -0.0, 7.849], [5.914, 1.971, 9.276], [3.942, 1.973, 10.703], [3.942, -0.0, 12.124], [5.91, 0.0, 13.55], [5.912, 1.961, 14.987], [3.939, 1.966, 16.42], [3.941, 3.963, 0.697], [5.91, 3.946, 2.135], [5.914, 5.911, 3.572], [3.941, 5.912, 4.995], [3.942, 3.942, 6.423], [5.914, 3.942, 7.848], [5.914, 5.913, 9.276], [3.943, 5.911, 10.702], [3.943, 3.942, 12.134], [5.913, 3.942, 13.567], [5.91, 5.923, 14.984], [3.945, 5.918, 16.428], [0.019, 7.882, 17.813], [1.974, 7.882, 19.137], [1.975, 1.933, 20.548], [7.86, 1.961, 21.958], [7.881, 0.004, 23.422], [1.988, 0.025, 24.765], [2.007, 1.966, 26.111], [0.036, 1.936, 27.492], [7.878, 3.944, 17.797], [2.002, 3.946, 19.172], [2.003, 5.952, 20.563], [0.016, 5.922, 21.983], [0.028, 3.936, 23.39], [1.985, 3.916, 24.77], [2.001, 5.917, 26.115], [7.861, 5.95, 27.498], [3.923, 0.004, 17.804], [5.91, 0.02, 19.172], [5.909, 1.964, 20.572], [3.966, 1.957, 21.956], [3.944, 7.86, 23.381], [5.895, 7.856, 24.772], [5.878, 1.937, 26.14], [3.909, 1.964, 27.513], [3.946, 3.938, 17.784], [5.879, 3.92, 19.198], [5.884, 5.919, 20.606], [3.929, 5.925, 21.979], [3.913, 3.964, 23.35], [5.9, 3.973, 24.777], [5.882, 5.948, 26.146], [3.961, 5.923, 27.517], [0.027, 7.885, 28.903], [1.985, 7.875, 30.22], [1.982, 1.942, 31.61], [7.862, 1.967, 33.012], [7.879, 3.943, 28.875], [2.011, 3.954, 30.233], [2.012, 5.945, 31.644], [0.005, 5.918, 33.036], [3.915, 0.004, 28.853], [5.9, 0.028, 30.233], [5.901, 1.965, 31.639], [3.964, 1.96, 33.033], [3.945, 3.94, 28.824], [5.87, 3.914, 30.257], [5.875, 5.919, 31.657], [3.941, 5.924, 33.059]]}, "run_times": ["r²SCAN+rVV10 relaxation of a strained layer in VASP, 2 runs (4 to 32 atoms): 167 to 1,207 s each on 16 vCPUs (AMD EPYC, Intel Xeon).", "r²SCAN and HSE06 levels of a strained layer in VASP, 2 runs (4 to 32 atoms): 337 to 1,959 s each on 16 vCPUs (AMD EPYC).", "r²SCAN levels of a strained layer, without and with spin–orbit coupling, in VASP, 2 runs (4 to 32 atoms): 82 to 926 s each on 16 vCPUs (AMD EPYC).", "r²SCAN relaxation of the superlattice in VASP (96 atoms): 4,564 s on 60 vCPUs (AMD EPYC)."]}